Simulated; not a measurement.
{"reaction": "AlH2(NHMe) → AlH2 + NHMe", "what": "Loss of NHMe from dihydrido(methylamido)aluminium as a radical, in the gas", "ligands": {"NHMe": "methylamido"}, "about": "Each species is calculated as one uncharged molecule in vacuum, in its lowest form found, whatever its form in a real solid, liquid or vapour. Molecules are chosen to fill series, and some have never been made.", "series": ["Loss of NHMe from MH2(NHMe) as a radical, in the gas", "Loss of X from AlH2X as a radical, in the gas", "Loss of NHMe from Al(NHMe)Z2 as a radical, in the gas"], "method": {"program": "Our DFT code, in Gaussian basis sets, with all electrons and scalar relativity (X2C).", "structures": "Shapes, conformers and spins were searched with the learned potential OrbMol-v2. The lowest few of each spin were then relaxed in PBE0-D3(BJ), which also gave the harmonic vibrations. That used x2c-TZVPPall on C and H, and the energies' basis on other atoms.", "energies": "Single points on those structures, each with a search for lower electronic states, in x2c-TZVPPall (quadruple zeta from K on) with added diffuse functions, and with no counterpoise correction. Open shells are unrestricted, and so is a singlet where that lowers it. Each species has the spin that is lowest in ωB97M-V, which is the main method. ωB97M(2) is a double hybrid.", "CCSD(T)": "On restricted Hartree–Fock orbitals, in x2c-TZVPPall, plus MP2's change on going to x2c-QZVPPall with added diffuse functions. Hf to Hg instead have cc-pwCVTZ-PP and cc-pwCVQZ-PP, with core potentials. The valence is correlated, with any shells just under it, and the rest is frozen. It isn't extrapolated to a complete basis.", "ωB97M-V in PySCF": "A repeat in a second code, PySCF, on the same structures, in def2-TZVPPD, which has core potentials beyond Kr and otherwise no relativity.", "thermal_terms": "An ideal gas at 1 bar, of rigid rotors with PBE0-D3(BJ)'s unscaled harmonic vibrations. The entropy of modes under about 100 cm⁻¹ is damped by Grimme's formula. Only one conformer counts, so entropies and free energies of floppy molecules are rough. All the methods share these terms, and the spin–orbit shift.", "charges_and_bond_orders": "Intrinsic charges and spin populations come from our DFT code's own form of intrinsic atomic orbitals, and bond orders are Wiberg–Mayer indices in similar orbitals.", "spin_orbit_coupling": "Only degenerate radicals' first-order lowering is counted, from their PBE0 orbitals, or for a free atom from our DFT code's built-in PBE atom."}, "check_against_measurements": "This reaction counts as unchecked, as the check had too few cases like it. On 36 measured main-group bond enthalpies (nearly all to H, halogens or alkyls, and none of them to Ga or In), ωB97M-V is off by a mean of 10 kJ/mol (3.1%), and passes the marks that were set beforehand.", "check_of_the_search": "Of 139 random reactions that were searched again, with 2.5 times the effort and other random starts, 0 of 263 species and 2 of 32 saddles came out over 4 kJ/mol lower. The largest fall in a barrier was 41 kJ/mol (13%). The reaction enthalpies moved by a mean of 0.1 kJ/mol (0.04%). That leaves out 1 whose repeat hadn't ended.", "products_less_reactants": {"enthalpy_at_298_K_kJ_per_mol": {"ωB97M-V": 431.1, "PBE0-D3(BJ)": 404.0, "r²SCAN-D4": 398.1, "ωB97M(2)": 431.0, "CCSD(T)": 427.0, "ωB97M-V in PySCF": 430.9}, "agreement": "The 6 values agree on its sign. They span 33 kJ/mol, or 8% of ωB97M-V's.", "its_parts_kJ_per_mol": {"ωB97M-V electronic energy": 448.4, "spin–orbit shift": 0.0, "PBE0-D3(BJ) zero-point energy": -22.7, "heating to 298 K": 5.4}, "PBE0-D3(BJ)_entropy_at_298_K_J_per_mol_K": 166, "ωB97M-V_Gibbs_energy_at_1_bar_kJ_per_mol": {"298 K": 382, "500 K": 348, "700 K": 315}, "D3(BJ)_dispersion's_part_of_PBE0's_value_kJ_per_mol": 4.8}, "the_broken_bond_in_PBE0-D3(BJ)": {"ligand": "NHMe", "distances_Å": {"Al–N": 1.767}, "bond_order": 1.01, "relaxed_force_constant_N_per_m": 394, "ligand's_intrinsic_charge_e": -0.37, "ligand's_Bader_charge_e": -0.79, "electronic_energy_to_part_the_unrelaxed_fragments_kJ_per_mol": 425, "their_relaxation_afterwards_kJ_per_mol": {"the rest": -2, "the ligand": -4}}, "ceilings_on_the_rate": {"method": "A rough ceiling, as no path was searched: the equilibrium constant, times the rate at which the two products would rejoin if every collision of hard spheres 5 Å across did so, and at most kT/h. A barrier to rejoining, a change of spin or the need to line up makes the real rate lower, perhaps by powers of ten. It's the forward rate alone, in the high-pressure limit, so a small molecule at a reactor's pressure can be far slower, and a surface far faster. The rates aren't checked against measurements, and an error of 10 kJ/mol changes one 8-fold at 300 °C. The methods share their entropies, whose error can be tenfold too, and isn't in the spread.", "200 °C": {"log10_of_the_rate_per_s": {"ωB97M-V": -28.9, "PBE0-D3(BJ)": -25.9, "r²SCAN-D4": -25.3, "ωB97M(2)": -28.9, "CCSD(T)": -28.5}, "spread_across_methods_in_powers_of_ten": 3.6, "in_ωB97M-V": {"set_by": "the products' parting", "ΔH_kJ_per_mol": 431, "log10_of_the_prefactor_of_exp(−ΔH/RT)_per_s": 18.7}}, "300 °C": {"log10_of_the_rate_per_s": {"ωB97M-V": -20.6, "PBE0-D3(BJ)": -18.2, "r²SCAN-D4": -17.6, "ωB97M(2)": -20.6, "CCSD(T)": -20.3}, "spread_across_methods_in_powers_of_ten": 3.0, "in_ωB97M-V": {"set_by": "the products' parting", "ΔH_kJ_per_mol": 430, "log10_of_the_prefactor_of_exp(−ΔH/RT)_per_s": 18.6}}, "400 °C": {"log10_of_the_rate_per_s": {"ωB97M-V": -14.9, "PBE0-D3(BJ)": -12.8, "r²SCAN-D4": -12.3, "ωB97M(2)": -14.9, "CCSD(T)": -14.5}, "spread_across_methods_in_powers_of_ten": 2.6, "in_ωB97M-V": {"set_by": "the products' parting", "ΔH_kJ_per_mol": 429, "log10_of_the_prefactor_of_exp(−ΔH/RT)_per_s": 18.5}}}, "species": [{"species": "AlH2(NHMe)", "name": "dihydrido(methylamido)aluminium", "formula": "CH6AlN", "spin": "singlet", "starts_relaxed": {"by the learned potential": 24, "by DFT, until clearly higher": 1}, "in_PBE0-D3(BJ)": {"bonds_to_the_centre": [{"ligand": "H", "count": 2, "distances_Å": {"Al–H": 1.582}, "bond_order": 0.92, "relaxed_force_constant_N_per_m": 213, "ligand's_intrinsic_charge_e": -0.23}, {"ligand": "NHMe", "count": 1, "distances_Å": {"Al–N": 1.767}, "bond_order": 1.01, "relaxed_force_constant_N_per_m": 394, "ligand's_intrinsic_charge_e": -0.37}], "angles_degrees": {"H–Al–H": [125], "H–Al–N": [117, 118]}, "centre's_charge_e": {"intrinsic": 0.84, "Bader": 2.28}, "dipole_moment_D": 1.15, "highest_filled_level_eV": -6.9, "orbital_gap_eV": 6.11, "zero_point_energy_kJ_per_mol": 177.8, "entropy_at_298_K_J_per_mol_K": 292, "strongest_harmonic_infrared_bands_[cm⁻¹,km/mol]": [[559, 129], [593, 134], [780, 248], [1155, 91], [1930, 344]], "atoms_Å": "Al 0.000 0.000 0.000; H -0.202 0.529 -1.477; H 0.924 0.678 1.092; C -0.862 -2.142 1.749; N -0.874 -1.462 0.471; H -1.855 -2.178 2.211; H -0.202 -1.615 2.441; H -0.495 -3.171 1.669; H -1.473 -1.922 -0.197"}}, {"species": "AlH2", "name": "aluminium dihydride", "formula": "H2Al", "spin": "doublet", "⟨S²⟩_in_ωB97M-V": 0.751, "starts_relaxed": {"by the learned potential": 8, "by DFT, until clearly higher": 3}, "in_PBE0-D3(BJ)": {"bonds_to_the_centre": [{"ligand": "H", "count": 2, "distances_Å": {"Al–H": 1.601}, "bond_order": 0.94, "relaxed_force_constant_N_per_m": 193, "ligand's_intrinsic_charge_e": -0.22}], "angles_degrees": {"H–Al–H": [118]}, "centre's_charge_e": {"intrinsic": 0.43, "Bader": 1.45}, "centre's_intrinsic_spin_population": 0.88, "dipole_moment_D": 0.42, "highest_filled_level_eV": -5.61, "orbital_gap_eV": 3.4, "zero_point_energy_kJ_per_mol": 26.5, "entropy_at_298_K_J_per_mol_K": 214, "strongest_harmonic_infrared_bands_[cm⁻¹,km/mol]": [[760, 200], [1815, 93], [1857, 324]], "atoms_Å": "Al 0.000 0.000 0.000; H -0.313 0.909 1.281; H 1.532 -0.259 -0.386"}}, {"species": "NHMe", "name": "methylaminyl radical", "formula": "CH4N", "smiles": "C[NH]", "spin": "doublet", "⟨S²⟩_in_ωB97M-V": 0.754}], "run_times": ["search over shapes, conformers and spins, with the learned potential OrbMol-v2, 3 runs (3 to 9 atoms): 13 to 36 s each on 4 vCPUs (AMD EPYC).", "PBE0-D3(BJ) relaxations and vibrations, in our DFT code, 3 runs (3 to 9 atoms): 16 to 23 s each on 4 vCPUs (AMD EPYC).", "single points in four functionals, with PBE0's charges and bond orders, in our DFT code, 3 runs (3 to 9 atoms): 10 to 35 s each on 4 vCPUs (AMD EPYC).", "CCSD(T) in a triple-zeta basis, and MP2 in a quadruple-zeta one, in our DFT code (9 atoms): 19 s on 8 vCPUs (AMD EPYC).", "CCSD(T) in a triple-zeta basis, and MP2 in a quadruple-zeta one, in our DFT code, 2 runs (3 to 6 atoms): 10 to 11 s each on 4 vCPUs (AMD EPYC).", "PBE0-D3(BJ) single points of the two unrelaxed fragments, in our DFT code (3 atoms): 3 s on 4 vCPUs (AMD EPYC)."]}